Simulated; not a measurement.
{"series": "Core levels after adsorption of the C2 hydrocarbons on bare Rh(111)", "what_changes": "the order of the C–C bond", "about": "These values are gathered from the members' own records, and the series may have further members that aren't given here. A pair of members is compared in the methods that have both. The methods disagree on it if two put it in opposite orders, each by more than any stated margin, and it's otherwise too close to tell if one is within that margin. Signs are counted likewise. A percentage is null where the mean size is within the margin. Agreement between methods doesn't show that they're right.", "quantities": [{"quantity": "C 1s binding energy from the Fermi level, in eV", "methods_and_checks": ["Plane-wave PAW DFT in VASP 6.6.1, as the difference of total energies with and without a core hole, corrected on a surface for the hole's periodic images. Each functional takes the same structure, which r²SCAN+rVV10 in our DFT code relaxed, mostly from a learned potential's proposal. Each element's binding energies are tied to one measured line, so the functionals' agreement on their size shows little, and it's their changes between members that test them. The runs have a frozen core, and on our test molecules r²SCAN's 2p shifts of Al, Si, P and S were on average 6 to 7% larger than all-electron PySCF's, by up to 0.6 eV, and some metals' were off by as large a share or more. A small shift whose initial- and final-state parts nearly cancel can be off by a larger one. A member with unlike atoms of an element gives the sort that its note names. Unless the quantity names an element, that atom can be of another element from one member to the next, as the one that binds comes first. Outside metals each face has its own zero, its vacuum level, so a change of binding energy between faces includes that of their potentials, and spectra wouldn't show it as it stands. Members can differ in their site and coverage, and their own records have the known errors."], "members": [{"member": "C2H4", "note": "1s of C in C2H4, bonded to 2 H and C, and to Rh of the surface", "r²SCAN": 283.79, "RPBE": 283.8, "PBEsol": 283.81}, {"member": "C2H2", "note": "1s of C in C2H2, bonded to H and C, and to 2 Rh of the surface", "r²SCAN": 283.46, "RPBE": 283.53, "PBEsol": 283.66}], "agreement": {"margin": 0.1, "all methods": {"on_each_member's_sign": {"agree": 2, "disagree": 0}, "on_each_pair's_order": {"agree": 1, "disagree": 0}}, "RPBE against r²SCAN": {"on_each_member's_sign": {"agree": 2, "disagree": 0}, "on_each_pair's_order": {"agree": 1, "disagree": 0}, "mean_difference": 0.04, "mean_absolute_difference_as_percent_of_the_mean_size": 0.0, "mean_absolute_difference_in_changes_between_members_as_percent_of_their_mean_size": 18.2}, "PBEsol against r²SCAN": {"on_each_member's_sign": {"agree": 2, "disagree": 0}, "on_each_pair's_order": {"agree": 1, "disagree": 0}, "mean_difference": 0.11, "mean_absolute_difference_as_percent_of_the_mean_size": 0.0, "mean_absolute_difference_in_changes_between_members_as_percent_of_their_mean_size": 54.5}}}, {"quantity": "shift of the named atom's line from the free molecule's, in eV", "methods_and_checks": ["Plane-wave PAW DFT in VASP 6.6.1, as the difference of total energies with and without a core hole, corrected on a surface for the hole's periodic images. Each functional takes the same structure, which r²SCAN+rVV10 in our DFT code relaxed, mostly from a learned potential's proposal. Each element's binding energies are tied to one measured line, so the functionals' agreement on their size shows little, and it's their changes between members that test them. The runs have a frozen core, and on our test molecules r²SCAN's 2p shifts of Al, Si, P and S were on average 6 to 7% larger than all-electron PySCF's, by up to 0.6 eV, and some metals' were off by as large a share or more. A small shift whose initial- and final-state parts nearly cancel can be off by a larger one. A member with unlike atoms of an element gives the sort that its note names. Unless the quantity names an element, that atom can be of another element from one member to the next, as the one that binds comes first. Outside metals each face has its own zero, its vacuum level, so a change of binding energy between faces includes that of their potentials, and spectra wouldn't show it as it stands. Members can differ in their site and coverage, and their own records have the known errors."], "members": [{"member": "C2H4", "note": "1s of C in C2H4, bonded to 2 H and C, and to Rh of the surface; counted from free C2H4's C bonded to 2 H and C", "r²SCAN": -1.91, "RPBE": -2.04, "PBEsol": -1.83}, {"member": "C2H2", "note": "1s of C in C2H2, bonded to H and C, and to 2 Rh of the surface; counted from free C2H2's C bonded to H and C", "r²SCAN": -2.76, "RPBE": -2.8, "PBEsol": -2.52}], "agreement": {"margin": 0.1, "all methods": {"on_each_member's_sign": {"agree": 2, "disagree": 0}, "on_each_pair's_order": {"agree": 1, "disagree": 0}}, "RPBE against r²SCAN": {"on_each_member's_sign": {"agree": 2, "disagree": 0}, "on_each_pair's_order": {"agree": 1, "disagree": 0}, "mean_difference": -0.085, "mean_absolute_difference_as_percent_of_the_mean_size": 3.6, "mean_absolute_difference_in_changes_between_members_as_percent_of_their_mean_size": 10.6}, "PBEsol against r²SCAN": {"on_each_member's_sign": {"agree": 2, "disagree": 0}, "on_each_pair's_order": {"agree": 1, "disagree": 0}, "mean_difference": 0.16, "mean_absolute_difference_as_percent_of_the_mean_size": 6.9, "mean_absolute_difference_in_changes_between_members_as_percent_of_their_mean_size": 18.8}}}, {"quantity": "shift from the substrate's own line, of a surface atom that the species has changed, in eV", "methods_and_checks": ["Plane-wave PAW DFT in VASP 6.6.1, as the difference of total energies with and without a core hole, corrected on a surface for the hole's periodic images. Each functional takes the same structure, which r²SCAN+rVV10 in our DFT code relaxed, mostly from a learned potential's proposal. Each element's binding energies are tied to one measured line, so the functionals' agreement on their size shows little, and it's their changes between members that test them. The runs have a frozen core, and on our test molecules r²SCAN's 2p shifts of Al, Si, P and S were on average 6 to 7% larger than all-electron PySCF's, by up to 0.6 eV, and some metals' were off by as large a share or more. A small shift whose initial- and final-state parts nearly cancel can be off by a larger one. A member with unlike atoms of an element gives the sort that its note names. Unless the quantity names an element, that atom can be of another element from one member to the next, as the one that binds comes first. Outside metals each face has its own zero, its vacuum level, so a change of binding energy between faces includes that of their potentials, and spectra wouldn't show it as it stands. Members can differ in their site and coverage, and their own records have the known errors."], "members": [{"member": "C2H4", "note": "3d5/2 of surface Rh bonded to 9 Rh, and to 2 C of the species", "r²SCAN": 0.06, "RPBE": 0.02, "PBEsol": -0.01}, {"member": "C2H2", "note": "3d5/2 of surface Rh bonded to 9 Rh, and to C of the species", "r²SCAN": -0.09, "RPBE": -0.11, "PBEsol": -0.13}], "agreement": {"margin": 0.1, "all methods": {"on_each_member's_sign": {"agree": 0, "disagree": 0, "too_close_to_tell": 2}, "on_each_pair's_order": {"agree": 1, "disagree": 0}}, "RPBE against r²SCAN": {"on_each_member's_sign": {"agree": 0, "disagree": 0, "too_close_to_tell": 2}, "on_each_pair's_order": {"agree": 1, "disagree": 0}, "mean_difference": -0.03, "mean_absolute_difference_as_percent_of_the_mean_size": null, "mean_absolute_difference_in_changes_between_members_as_percent_of_their_mean_size": 13.3}, "PBEsol against r²SCAN": {"on_each_member's_sign": {"agree": 0, "disagree": 0, "too_close_to_tell": 2}, "on_each_pair's_order": {"agree": 1, "disagree": 0}, "mean_difference": -0.055, "mean_absolute_difference_as_percent_of_the_mean_size": null, "mean_absolute_difference_in_changes_between_members_as_percent_of_their_mean_size": 20.0}}}]}